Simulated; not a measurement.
{"formula": "Y5PtAu2", "space_group": "Pbam", "property": "electric field gradients and quadrupole couplings", "method": {"name": "r²SCAN", "program": "dft", "known_error": "These runs use's own PAW data, which differ from the ground state's."}, "notes": ["The gradients are for atoms at rest. Vzz is the tensor's principal value of largest size. A coupling is the size of eQVzz/h, for the isotope's tabulated quadrupole moment Q (Stone, IAEA, INDC(NDS)-0833, 2021). A site's number counts its element's sites in the structure's order.", "Spin–orbit coupling is left out, which can move the gradients at and beside Pt and Au. In our tests it moved some heavy elements' by next to nothing, and Bi's in Bi₂Se₃ by over half.", "We haven't compared a gradient at Pt with measurement, so the known error doesn't cover it."], "caution": "Some of these results are doubtful; see the notes after them.", "structure": {"cell": {"a": 7.128, "b": 11.852, "c": 4.817}, "sites": [["Y", "2a", 0, 0, 0], ["Y", "4g", 0.1566, 0.2913, 0], ["Y", "4h", 0.1781, 0.5909, 0.5], ["Pt", "2c", 0, 0.5, 0], ["Au", "4h", 0.0682, 0.8393, 0.5]], "relaxed_in": "r²SCAN", "starting_structure": "a calculated one from the Alexandria database"}, "values": {"sites": {"Y1": {"Vzz_1e21_V_per_m2": 7.76, "asymmetry": 0.29}, "Y2": {"Vzz_1e21_V_per_m2": 4.06, "asymmetry": 0.8}, "Y3": {"Vzz_1e21_V_per_m2": -2.94, "asymmetry": 0.82}, "Pt": {"Vzz_1e21_V_per_m2": 37.8, "asymmetry": 0.38}, "Au": {"Vzz_1e21_V_per_m2": -28.9, "asymmetry": 0.83, "Vzz_axis": "along c", "isotope": "197Au", "quadrupole_coupling_size_MHz": 383, "highest_NQR_line_MHz": 212}}}, "ground_state": {"method": "r²SCAN", "program": "dft", "energy_above_hull_meV_per_atom": 41, "magnetic_order": "none"}, "notes_on_the_results": {"notes": ["By Löwdin's projections in the DFT code, Au's d orbitals hold 9.56 electrons, and dxy + dx²−y² − (dxz + dyz)/2 − dz² is +0.02, with z along the axis of Vzz. These counts move charge from anions to cations, so they compare only between sites with like neighbours, and to about 0.03 electron. A positive imbalance makes Vzz more positive, but uneven p orbitals, which aren't counted, often outweigh it.", "The gradient at Pt is what is left of large parts that cancel.", "The gradient at Au is less sure than the known error says. Those of linear gold(I) were 11 to 38% too small, and those of square-planar gold(III) up to 1.9 mm/s off, most of all where the measured one is near zero.", "At Y1, Y2, Y3 and Pt, a coarser mesh of k-points may change the gradient by up to a quarter, or by 0.04 × 10²¹ V/m² where it is small.", "Where the asymmetry is near 1, Vzz's sign and axis say little."]}, "run_times": {"this_property": ["r²SCAN single point with electric field gradients (16 atoms, 504 k-points): 2.0 min on 4 vCPUs (Intel Xeon).", "r²SCAN single point with electric field gradients on a coarser k-mesh as a check (16 atoms, 210 k-points): 38 s on 4 vCPUs (Intel Xeon).", "r²SCAN single point (16 atoms, 210 k-points): 23 s on 16 vCPUs (Intel Xeon).", "Together these used 17 vCPU-minutes."]}}